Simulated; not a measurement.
{"formula": "CaMg4Ga2", "space_group": "Cmmm", "property": "electric field gradients and quadrupole couplings", "method": {"name": "r²SCAN", "program": "dft", "known_error": "In our tests on 74 crystals, 83 quadrupole couplings of various elements lay typically 10% from the measured ones, and within 25% four times in five, though small ones can be far off."}, "caution": "Some of these results are doubtful; see the notes after them.", "values": {"sites": null}, "structure": {"cell": {"a": 4.452, "b": 16.022, "c": 4.456}, "sites": [["Ca", "2a", 0, 0, 0], ["Mg", "4i", 0, 0.3219, 0], ["Mg", "4j", 0, 0.1775, 0.5], ["Ga", "4j", 0, 0.4238, 0.5]], "relaxed_in": "r²SCAN", "starting_structure": "a calculated one from the Alexandria database"}, "ground_state": {"method": "r²SCAN", "program": "dft", "energy_above_hull_meV_per_atom": 12, "magnetic_order": "none"}, "notes_on_the_results": {"notes": ["The gradients are for atoms at rest. Vzz is the tensor's principal value of largest size, in 10²¹ V/m², and η its asymmetry. C_Q is the size of eQVzz/h, for ⁶⁹Ga, which has spin 3/2 and Q = +171 mb (Stone, IAEA, INDC(NDS)-0833, 2021). A site's number counts its element's sites in the structure's order. None is given as a value, since a gradient at Ga didn't settle.", "The gradient at Ga didn't settle, since its Vzz of about +0.20 changes by 0.14 on a coarser mesh of k-points.", "Vzz at other sites: Ca +0.66, Mg1 +0.81, Mg2 −0.75.", "At another element's site that isn't called unsure, a coarser mesh of k-points may change the gradient by up to a quarter, or by 0.04 × 10²¹ V/m² where it is small."]}, "run_times": {"this_property": ["r²SCAN single point with electric field gradients, 2 runs (7 atoms): 9 s (1,188 k-points) and 16 s (2,688 k-points) on 16 vCPUs (AMD EPYC)."]}}